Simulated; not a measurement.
{"formula": "SrY2MnN4", "space_group": "Cmcm", "property": "magnetic ground state among collinear orders", "method": {"name": "r²SCAN", "program": "dft", "known_error": "On metals of V to Ni other than oxides and halides in our tests, it told rightly whether a magnet has a net moment or is an antiferromagnet in 82 of 96, made strong magnets' net moments 14% too large on average, and gave moments to 13 of 22 that have no magnetic order. Its competing phases and elements may have used any of our builds. Put on one zero, their energies agreed within 0.13 meV per atom in nine of ten, but about one magnetic run in fifty ended in another state."}, "notes": ["The moments are spins alone, and a site's is that within a sphere whose radius is about 0.4 of its atom's shortest bond.", "A label such as N2 counts that element's sites, in the structure's order.", "Plain r²SCAN's moments in the antiferromagnetic metals that we tested were about right where the measured ones are large, but 1 to 2 μB too high where those are about 2 μB or less. Plain r²SCAN also gives moments, small or large, to many metals that have no magnetic order."], "caution": "Some of these results are doubtful; see the notes after them.", "values": {"magnetic_order": "antiferromagnetic", "kind_of_order_is_decided_in_this_method": true, "net_moment_μB_per_formula_unit": 0.0, "site_moments_μB": {"Mn": [2.14, -2.14], "N2": [0.06, -0.06]}, "list_of_orders": [{"order": "the ground state's order (spins opposed in none of the Mn–Mn pairs at 3.45 Å, none at 6.13 Å and all at 6.34 Å)", "energy_meV_per_magnetic_atom": -22}, {"order": "spins opposed in none of the Mn–Mn pairs at 3.45 Å, all at 6.13 Å and all at 6.34 Å", "energy_meV_per_magnetic_atom": -14.5}, {"order": "spins opposed in none of the Mn–Mn pairs at 3.45 Å, all at 6.13 Å and half at 6.34 Å", "energy_meV_per_magnetic_atom": -13.6}, {"order": "spins opposed in none of the Mn–Mn pairs at 3.45 Å, none at 6.13 Å and half at 6.34 Å", "energy_meV_per_magnetic_atom": -12.9}, {"order": "parallel spins", "energy_meV_per_magnetic_atom": 0}, {"order": "spins opposed in all of the Mn–Mn pairs at 3.45 Å, half at 6.13 Å and half at 6.34 Å", "energy_meV_per_magnetic_atom": 52}]}, "structure": {"cell": {"a": 3.446, "b": 11.774, "c": 11.652}, "sites": [["Sr", "4c", 0, 0.098, 0.25], ["Y", "8f", 0, 0.3698, 0.0424], ["Mn", "4c", 0, 0.8252, 0.25], ["N", "4a", 0, 0, 0], ["N", "4c", 0, 0.3997, 0.25], ["N", "8f", 0, 0.2594, 0.6226]], "relaxed_in": "r²SCAN", "starting_structure": "a calculated one from the Alexandria database"}, "ground_state": {"method": "r²SCAN", "program": "dft", "energy_above_hull_meV_per_atom": 65}, "notes_on_the_results": {"notes": ["By their coarse meshes of k-points, the list's energies can be several meV off.", "Spins are parallel out to 6.13 Å, and opposed in all of the Mn–Mn pairs at 6.33 Å and in none at 6.89 Å. The spins form alternating (001) layers, 5.8 Å apart.", "This is the lowest state found from 17 collinear starts. The list's distances and energies, per Mn, are from rougher runs with fewer k-points, on the structure relaxed from parallel spins. With the two compared states relaxed and with the full k-points, this state lies 28 meV per Mn below parallel spins. The list leaves out further states, from −10.8 up.", "Without a U, r²SCAN may turn an insulating nitride with moments into a metal: in our tests HSE06 opened a gap of over 0.3 eV in 12 of 40 such metals."]}}